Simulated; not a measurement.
{"material": "amorphous Hf₀.₇Sc₀.₃O₁.₈₅ on GaN", "family": "amorphous insulators on GaN and silicon carbide", "design": {"channel": "GaN", "host": "Hf", "guest": "Sc", "share": 0.3, "nitrogen": 0}, "what": "one periodic stack of amorphous Hf₀.₇Sc₀.₃O₁.₈₅ and GaN(0001), with two interfaces", "formula": "Ga120Hf28Sc12H18N120O83", "method": "Quenched from the melt with the learned potential PET-MAD, and partly relaxed in r²SCAN with the channel's inner planes held. The barriers use this stack's line-up, HSE06 edges for the channel, and dielectric-dependent PBE0 edges for the vibrating glass. The channel is two mirrored halves, whose backs are capped with hydrogen and face each other across a gap.", "check_against_measurements": {"summary": "Barriers for holes were compared with 18 photoemission values from three groups, mostly of simple oxides on GaN. A change of insulator within one group's values was 0.63 eV off, against 1.03 eV for predicting no change, but among the metal oxides alone it was hardly better than predicting no change. Barriers for electrons failed the same check (1.6 eV off, no better than no change), and oxynitrides, the interface's own dipole and the other properties are unchecked.", "properties": {"barrier for holes": {"bar": "missed, with an error in a change of 0.63 eV, where 0.5 was allowed and predicting no change gives 1.03", "least_change_taken_as_resolved": "0.65 eV"}}, "failed": {"barrier for electrons": "an error in a change of 1.63 eV, against a bar of 0.50 and 1.60 for predicting no change"}}, "known_limit": "Against 12 measured cases on GaN and SiC, ten of this method's conduction edges were within about 0.8 eV, as often high as low. MgO's was about 3 eV too low, and that of an oxide of Al and Ti 1.5 eV too high. So a change in the barrier for electrons between insulators was no better than predicting none.", "caveats": ["By our own rule, a cell is partly crystallised if its cations' strongest Bragg peak is over half a perfect crystal's. Glassy ones have 0.15 to 0.4 of it, and some lie between.", "The hybrid's gaps of these glasses can miss those of real films by about 2 eV either way. Silica's is 9.9 eV against a measured 8.9 (Afanas'ev and Stesmans, 2000), and MgO's barriers on GaN are 2.3 eV for holes and 0.1 for electrons, against a measured 1.2 and 2.8 (Supardan and colleagues, 2019)."], "against_photoemission": "This very pair wasn't compared. In the check's HfO₂ on GaN, the barrier for holes is 0.31 eV above the median of 2 series of measurements (whose values span 1.3 eV). This design may miss by another amount.", "quench_ps": 13.8, "partly_crystallised": false, "strongest_bragg_peak_of_the_cations": 0.316, "barriers_ev": {"electrons": 1.719, "holes": 1.332}, "r2scan_gap_at_one_k_point_ev": 2.419, "largest_force_left_ev_angstrom": 0.104, "structure_from_learned_potential": {"lattice_angstrom": [[9.567, 5.524, 0.0], [-9.567, 5.524, 0.0], [0.0, 0.0, 46.88]], "sites_fractional": [["Ga", 0.9934, 0.4952, 0.5996], ["Ga", 0.1626, 0.8292, 0.5995], ["Ga", 0.9992, 0.9963, 0.5996], ["Ga", 0.1608, 0.3286, 0.5982], ["Ga", 0.3247, 0.6584, 0.6006], ["Ga", 0.3278, 0.1625, 0.5973], ["Ga", 0.4945, 0.4979, 0.598], ["Ga", 0.6617, 0.829, 0.5976], ["Ga", 0.4959, 0.9971, 0.5967], ["Ga", 0.662, 0.3297, 0.598], ["Ga", 0.8261, 0.6609, 0.5999], ["Ga", 0.8291, 0.163, 0.5971], ["N", 0.1609, 0.6606, 0.5854], ["N", 0.3281, 0.9952, 0.5844], ["N", 0.163, 0.1643, 0.5843], ["N", 0.3274, 0.4961, 0.5847], ["N", 0.4922, 0.8265, 0.5856], ["N", 0.4961, 0.3316, 0.585], ["N", 0.6629, 0.6637, 0.5846], ["N", 0.8311, 0.9953, 0.5851], ["N", 0.6632, 0.1647, 0.5838], ["N", 0.8287, 0.4966, 0.5854], ["N", 0.9941, 0.8261, 0.5858], ["N", 0.9954, 0.3312, 0.5849], ["Ga", 0.1661, 0.6657, 0.5438], ["Ga", 0.3321, 0.9989, 0.5429], ["Ga", 0.1661, 0.1666, 0.543], ["Ga", 0.3325, 0.5, 0.5433], ["Ga", 0.4984, 0.8316, 0.5434], ["Ga", 0.4996, 0.3334, 0.5432], ["Ga", 0.6668, 0.6662, 0.5431], ["Ga", 0.8337, 0.9993, 0.5433], ["Ga", 0.6665, 0.1669, 0.5426], ["Ga", 0.8334, 0.5001, 0.5435], ["Ga", 0.9993, 0.8322, 0.5439], ["Ga", 0.9998, 0.3337, 0.5432], ["N", 0.0, 0.5, 0.5294], ["N", 0.1667, 0.8333, 0.5294], ["N", 0.0, 0.0, 0.5294], ["N", 0.1667, 0.3333, 0.5294], ["N", 0.3333, 0.6667, 0.5294], ["N", 0.3333, 0.1667, 0.5294], ["N", 0.5, 0.5, 0.5294], ["N", 0.6667, 0.8333, 0.5294], ["N", 0.5, 0.0, 0.5294], ["N", 0.6667, 0.3333, 0.5294], ["N", 0.8333, 0.6667, 0.5294], ["N", 0.8333, 0.1667, 0.5294], ["Ga", 0.0, 0.5, 0.4877], ["Ga", 0.1667, 0.8333, 0.4877], ["Ga", 0.0, 0.0, 0.4877], ["Ga", 0.1667, 0.3333, 0.4877], ["Ga", 0.3333, 0.6667, 0.4877], ["Ga", 0.3333, 0.1667, 0.4877], ["Ga", 0.5, 0.5, 0.4877], ["Ga", 0.6667, 0.8333, 0.4877], ["Ga", 0.5, 0.0, 0.4877], ["Ga", 0.6667, 0.3333, 0.4877], ["Ga", 0.8333, 0.6667, 0.4877], ["Ga", 0.8333, 0.1667, 0.4877], ["N", 0.1667, 0.6667, 0.474], ["N", 0.3333, 1.0, 0.474], ["N", 0.1667, 0.1667, 0.474], ["N", 0.3333, 0.5, 0.474], ["N", 0.5, 0.8333, 0.474], ["N", 0.5, 0.3333, 0.474], ["N", 0.6667, 0.6667, 0.474], ["N", 0.8333, 1.0, 0.474], ["N", 0.6667, 0.1667, 0.474], ["N", 0.8333, 0.5, 0.474], ["N", 0.0, 0.8333, 0.474], ["N", 1.0, 0.3333, 0.474], ["Ga", 0.1667, 0.6667, 0.4323], ["Ga", 0.3333, 1.0, 0.4323], ["Ga", 0.1667, 0.1667, 0.4323], ["Ga", 0.3333, 0.5, 0.4323], ["Ga", 0.5, 0.8333, 0.4323], ["Ga", 0.5, 0.3333, 0.4323], ["Ga", 0.6667, 0.6667, 0.4323], ["Ga", 0.8333, 1.0, 0.4323], ["Ga", 0.6667, 0.1667, 0.4323], ["Ga", 0.8333, 0.5, 0.4323], ["Ga", 0.0, 0.8333, 0.4323], ["Ga", 1.0, 0.3333, 0.4323], ["N", 0.0, 0.5, 0.4186], ["N", 0.1667, 0.8333, 0.4186], ["N", 0.0, 0.0, 0.4186], ["N", 0.1667, 0.3333, 0.4186], ["N", 0.3333, 0.6667, 0.4186], ["N", 0.3333, 0.1667, 0.4186], ["N", 0.5, 0.5, 0.4186], ["N", 0.6667, 0.8333, 0.4186], ["N", 0.5, 0.0, 0.4186], ["N", 0.6667, 0.3333, 0.4186], ["N", 0.8333, 0.6667, 0.4186], ["N", 0.8333, 0.1667, 0.4186], ["Ga", 0.0, 0.5, 0.3769], ["Ga", 0.1667, 0.8333, 0.3769], ["Ga", 0.0, 0.0, 0.3769], ["Ga", 0.1667, 0.3333, 0.3769], ["Ga", 0.3333, 0.6667, 0.3769], ["Ga", 0.3333, 0.1667, 0.3769], ["Ga", 0.5, 0.5, 0.3769], ["Ga", 0.6667, 0.8333, 0.3769], ["Ga", 0.5, 0.0, 0.3769], ["Ga", 0.6667, 0.3333, 0.3769], ["Ga", 0.8333, 0.6667, 0.3769], ["Ga", 0.8333, 0.1667, 0.3769], ["N", 0.1667, 0.6667, 0.3632], ["N", 0.3333, 1.0, 0.3632], ["N", 0.1667, 0.1667, 0.3632], ["N", 0.3333, 0.5, 0.3632], ["N", 0.5, 0.8333, 0.3632], ["N", 0.5, 0.3333, 0.3632], ["N", 0.6667, 0.6667, 0.3632], ["N", 0.8333, 1.0, 0.3632], ["N", 0.6667, 0.1667, 0.3632], ["N", 0.8333, 0.5, 0.3632], ["N", 0.0, 0.8333, 0.3632], ["N", 1.0, 0.3333, 0.3632], ["H", 0.3333, 1.0, 0.3415], ["H", 0.1667, 0.1667, 0.3415], ["H", 0.3333, 0.5, 0.3415], ["H", 0.5, 0.8333, 0.3415], ["H", 0.6667, 0.6667, 0.3415], ["H", 0.6667, 0.1667, 0.3415], ["H", 0.8333, 0.5, 0.3415], ["H", 0.0, 0.8333, 0.3415], ["H", 1.0, 0.3333, 0.3415], ["Ga", 0.0064, 0.5062, 0.0009], ["Ga", 0.175, 0.8406, 0.9993], ["Ga", 0.0028, 0.0064, 0.9985], ["Ga", 0.1728, 0.3382, 0.9994], ["Ga", 0.3375, 0.6709, 0.0006], ["Ga", 0.3363, 0.1685, 0.0005], ["Ga", 0.5048, 0.5075, 0.0008], ["Ga", 0.6742, 0.8401, 0.9997], ["Ga", 0.5063, 0.0073, 0.9994], ["Ga", 0.6722, 0.3375, 0.0011], ["Ga", 0.8371, 0.6698, 0.0], ["Ga", 0.8361, 0.1715, 1.0], ["N", 0.1723, 0.6735, 0.014], ["N", 0.3381, 0.0048, 0.0141], ["N", 0.1704, 0.1699, 0.0134], ["N", 0.3379, 0.5048, 0.0142], ["N", 0.5057, 0.8385, 0.0126], ["N", 0.5024, 0.3378, 0.0132], ["N", 0.6713, 0.672, 0.0138], ["N", 0.8379, 0.005, 0.014], ["N", 0.6707, 0.1717, 0.0143], ["N", 0.8386, 0.5046, 0.0143], ["N", 0.0053, 0.8389, 0.012], ["N", 0.0056, 0.3381, 0.013], ["Ga", 0.1674, 0.6678, 0.0554], ["Ga", 0.3339, 0.0004, 0.0554], ["Ga", 0.1669, 0.1668, 0.0551], ["Ga", 0.3336, 0.5004, 0.0555], ["Ga", 0.5011, 0.8342, 0.0549], ["Ga", 0.5001, 0.3338, 0.0553], ["Ga", 0.6674, 0.6676, 0.0554], ["Ga", 0.8341, 0.0006, 0.0552], ["Ga", 0.6671, 0.1671, 0.0555], ["Ga", 0.8341, 0.5007, 0.0556], ["Ga", 0.0011, 0.8346, 0.0545], ["Ga", 0.0008, 0.3337, 0.055], ["N", 0.0, 0.5, 0.0691], ["N", 0.1667, 0.8333, 0.0691], ["N", 0.0, 0.0, 0.0691], ["N", 0.1667, 0.3333, 0.0691], ["N", 0.3333, 0.6667, 0.0691], ["N", 0.3333, 0.1667, 0.0691], ["N", 0.5, 0.5, 0.0691], ["N", 0.6667, 0.8333, 0.0691], ["N", 0.5, 0.0, 0.0691], ["N", 0.6667, 0.3333, 0.0691], ["N", 0.8333, 0.6667, 0.0691], ["N", 0.8333, 0.1667, 0.0691], ["Ga", 0.0, 0.5, 0.1108], ["Ga", 0.1667, 0.8333, 0.1108], ["Ga", 0.0, 0.0, 0.1108], ["Ga", 0.1667, 0.3333, 0.1108], ["Ga", 0.3333, 0.6667, 0.1108], ["Ga", 0.3333, 0.1667, 0.1108], ["Ga", 0.5, 0.5, 0.1108], ["Ga", 0.6667, 0.8333, 0.1108], ["Ga", 0.5, 0.0, 0.1108], ["Ga", 0.6667, 0.3333, 0.1108], ["Ga", 0.8333, 0.6667, 0.1108], ["Ga", 0.8333, 0.1667, 0.1108], ["N", 0.1667, 0.6667, 0.1245], ["N", 0.3333, 1.0, 0.1245], ["N", 0.1667, 0.1667, 0.1245], ["N", 0.3333, 0.5, 0.1245], ["N", 0.5, 0.8333, 0.1245], ["N", 0.5, 0.3333, 0.1245], ["N", 0.6667, 0.6667, 0.1245], ["N", 0.8333, 1.0, 0.1245], ["N", 0.6667, 0.1667, 0.1245], ["N", 0.8333, 0.5, 0.1245], ["N", 0.0, 0.8333, 0.1245], ["N", 1.0, 0.3333, 0.1245], ["Ga", 0.1667, 0.6667, 0.1662], ["Ga", 0.3333, 1.0, 0.1662], ["Ga", 0.1667, 0.1667, 0.1662], ["Ga", 0.3333, 0.5, 0.1662], ["Ga", 0.5, 0.8333, 0.1662], ["Ga", 0.5, 0.3333, 0.1662], ["Ga", 0.6667, 0.6667, 0.1662], ["Ga", 0.8333, 1.0, 0.1662], ["Ga", 0.6667, 0.1667, 0.1662], ["Ga", 0.8333, 0.5, 0.1662], ["Ga", 0.0, 0.8333, 0.1662], ["Ga", 1.0, 0.3333, 0.1662], ["N", 0.0, 0.5, 0.1799], ["N", 0.1667, 0.8333, 0.1799], ["N", 0.0, 0.0, 0.1799], ["N", 0.1667, 0.3333, 0.1799], ["N", 0.3333, 0.6667, 0.1799], ["N", 0.3333, 0.1667, 0.1799], ["N", 0.5, 0.5, 0.1799], ["N", 0.6667, 0.8333, 0.1799], ["N", 0.5, 0.0, 0.1799], ["N", 0.6667, 0.3333, 0.1799], ["N", 0.8333, 0.6667, 0.1799], ["N", 0.8333, 0.1667, 0.1799], ["Ga", 0.0, 0.5, 0.2216], ["Ga", 0.1667, 0.8333, 0.2216], ["Ga", 0.0, 0.0, 0.2216], ["Ga", 0.1667, 0.3333, 0.2216], ["Ga", 0.3333, 0.6667, 0.2216], ["Ga", 0.3333, 0.1667, 0.2216], ["Ga", 0.5, 0.5, 0.2216], ["Ga", 0.6667, 0.8333, 0.2216], ["Ga", 0.5, 0.0, 0.2216], ["Ga", 0.6667, 0.3333, 0.2216], ["Ga", 0.8333, 0.6667, 0.2216], ["Ga", 0.8333, 0.1667, 0.2216], ["N", 0.1667, 0.6667, 0.2353], ["N", 0.3333, 1.0, 0.2353], ["N", 0.1667, 0.1667, 0.2353], ["N", 0.3333, 0.5, 0.2353], ["N", 0.5, 0.8333, 0.2353], ["N", 0.5, 0.3333, 0.2353], ["N", 0.6667, 0.6667, 0.2353], ["N", 0.8333, 1.0, 0.2353], ["N", 0.6667, 0.1667, 0.2353], ["N", 0.8333, 0.5, 0.2353], ["N", 0.0, 0.8333, 0.2353], ["N", 1.0, 0.3333, 0.2353], ["H", 0.3333, 1.0, 0.257], ["H", 0.1667, 0.1667, 0.257], ["H", 0.3333, 0.5, 0.257], ["H", 0.5, 0.8333, 0.257], ["H", 0.6667, 0.6667, 0.257], ["H", 0.6667, 0.1667, 0.257], ["H", 0.8333, 0.5, 0.257], ["H", 0.0, 0.8333, 0.257], ["H", 1.0, 0.3333, 0.257], ["O", 0.8443, 0.3784, 0.9038], ["O", 0.7844, 0.6262, 0.6391], ["Hf", 0.4059, 0.1349, 0.7661], ["O", 0.3476, 0.8363, 0.9123], ["O", 0.3188, 0.0422, 0.6863], ["Sc", 0.8963, 0.2059, 0.7706], ["Hf", 0.9048, 0.5084, 0.7724], ["O", 0.0071, 0.0378, 0.9596], ["O", 0.5231, 0.0192, 0.636], ["O", 0.4829, 0.5752, 0.6905], ["Hf", 0.0328, 0.8486, 0.8946], ["O", 0.8257, 0.1545, 0.6364], ["O", 0.621, 0.0258, 0.8021], ["O", 0.6838, 0.9844, 0.9067], ["Hf", 0.7994, 0.4721, 0.6667], ["Sc", 0.8464, 0.973, 0.8389], ["Hf", 0.1252, 0.4462, 0.7346], ["Hf", 0.7159, 0.201, 0.7138], ["O", 0.8217, 0.1596, 0.9615], ["O", 0.3374, 0.1512, 0.6365], ["O", 0.9763, 0.4888, 0.6403], ["O", 0.5099, 0.2045, 0.9113], ["O", 0.6733, 0.503, 0.9155], ["O", 0.6501, 0.8164, 0.8557], ["O", 0.153, 0.4619, 0.6901], ["O", 0.5198, 0.6726, 0.9128], ["Hf", 0.167, 0.0888, 0.6682], ["O", 0.7536, 0.0513, 0.7419], ["Sc", 0.666, 0.3616, 0.8835], ["O", 0.4857, 0.5213, 0.637], ["O", 0.5105, 0.2362, 0.8004], ["O", 0.8181, 0.549, 0.8522], ["Sc", 0.9756, 0.2804, 0.6651], ["O", 0.0845, 0.4822, 0.8545], ["Hf", 0.1486, 0.6617, 0.6627], ["O", 0.9769, 0.6495, 0.6848], ["O", 0.8499, 0.8312, 0.81], ["O", 0.6747, 0.3612, 0.9621], ["O", 0.037, 0.9993, 0.637], ["O", 0.2086, 0.3474, 0.9609], ["O", 0.0543, 0.1697, 0.6839], ["Hf", 0.6587, 0.4004, 0.8229], ["O", 0.0384, 0.6933, 0.7987], ["Sc", 0.8479, 0.5064, 0.9385], ["Hf", 0.6507, 0.6711, 0.6631], ["Hf", 0.8368, 0.0353, 0.9356], ["O", 0.5128, 0.5217, 0.9599], ["O", 0.3283, 0.9692, 0.7987], ["O", 0.5025, 0.026, 0.9612], ["O", 0.4224, 0.894, 0.8553], ["Sc", 0.4985, 0.0593, 0.8279], ["O", 0.7778, 0.8313, 0.6904], ["O", 0.3883, 0.7992, 0.7549], ["Sc", 0.7773, 0.7376, 0.7731], ["Sc", 0.9621, 0.3255, 0.8258], ["O", 0.3711, 0.6394, 0.8658], ["O", 0.5504, 0.0294, 0.6898], ["O", 0.1765, 0.811, 0.6379], ["O", 0.557, 0.4392, 0.8553], ["Hf", 0.5088, 0.3426, 0.9391], ["O", 0.276, 0.7529, 0.6954], ["O", 0.0156, 0.6789, 0.9149], ["O", 0.7061, 0.8467, 0.9602], ["O", 0.4234, 0.2871, 0.7428], ["Hf", 0.5874, 0.9389, 0.7657], ["Sc", 0.1683, 0.1746, 0.935], ["Hf", 0.2389, 0.6907, 0.8478], ["Hf", 0.9339, 0.7233, 0.8319], ["O", 0.8808, 0.879, 0.743], ["O", 0.1756, 0.5124, 0.9133], ["O", 0.8622, 0.3546, 0.6887], ["O", 0.2113, 0.8514, 0.9598], ["O", 0.0402, 0.4033, 0.7806], ["O", 0.5977, 0.76, 0.7714], ["O", 0.6545, 0.8261, 0.6379], ["Hf", 0.4896, 0.1516, 0.6597], ["O", 0.8152, 0.3282, 0.7476], ["O", 0.8215, 0.6564, 0.9608], ["O", 0.4531, 0.543, 0.8115], ["O", 0.1896, 0.0124, 0.9123], ["O", 0.2856, 0.6885, 0.8058], ["O", 0.6036, 0.292, 0.6932], ["Hf", 0.2168, 0.7916, 0.7755], ["O", 0.9622, 0.893, 0.858], ["O", 0.529, 0.0812, 0.7441], ["O", 0.3345, 0.3029, 0.6808], ["O", 0.3433, 0.1687, 0.9594], ["Hf", 0.6979, 0.6952, 0.9344], ["O", 0.3491, 0.3493, 0.9165], ["Hf", 0.3386, 0.511, 0.9339], ["O", 0.2931, 0.6236, 0.6403], ["Hf", 0.3737, 0.013, 0.9328], ["O", 0.9163, 0.1324, 0.8076], ["O", 0.0972, 0.6095, 0.7488], ["O", 0.7625, 0.5647, 0.7958], ["Hf", 0.9184, 0.0344, 0.7136], ["O", 0.6281, 0.2358, 0.8503], ["O", 0.3192, 0.6487, 0.9611], ["Hf", 0.8956, 0.7464, 0.7097], ["Sc", 0.6725, 0.9951, 0.6579], ["O", 0.0473, 0.9472, 0.6998], ["O", 0.9136, 0.2049, 0.8605], ["O", 0.0113, 0.1931, 0.914], ["Hf", 0.998, 0.3474, 0.8913], ["O", 0.1086, 0.7684, 0.8583], ["O", 0.1535, 0.327, 0.6378], ["O", 0.0146, 0.5354, 0.9617], ["O", 0.8243, 0.3721, 0.8076], ["Hf", 0.363, 0.9313, 0.7127], ["Hf", 0.3132, 0.4661, 0.6639], ["Hf", 0.1781, 0.6804, 0.9365], ["O", 0.3072, 0.4956, 0.7487], ["Hf", 0.5232, 0.8363, 0.8865], ["O", 0.8546, 0.6313, 0.7458], ["Hf", 0.3959, 0.6199, 0.7813], ["Sc", 0.5174, 0.5966, 0.8506], ["O", 0.2468, 0.9436, 0.7461], ["Sc", 0.4933, 0.3973, 0.7076], ["O", 0.8611, 0.8414, 0.913], ["O", 0.8064, 0.1057, 0.6903], ["O", 0.6539, 0.3237, 0.6382], ["O", 0.0198, 0.2304, 0.7369], ["O", 0.7113, 0.5618, 0.6924]]}, "structure_after_r2scan": {"lattice_angstrom": [[9.567, 5.524, 0.0], [-9.567, 5.524, 0.0], [0.0, 0.0, 46.88]], "sites_fractional": [["Ga", 0.9953, 0.4961, 0.5995], ["Ga", 0.1647, 0.83, 0.5994], ["Ga", 0.0013, 0.9971, 0.5996], ["Ga", 0.1627, 0.3292, 0.5984], ["Ga", 0.3264, 0.6588, 0.6004], ["Ga", 0.3297, 0.1632, 0.5972], ["Ga", 0.4964, 0.499, 0.5979], ["Ga", 0.6635, 0.83, 0.5976], ["Ga", 0.4977, 0.9979, 0.5968], ["Ga", 0.6641, 0.3305, 0.598], ["Ga", 0.8282, 0.6618, 0.5997], ["Ga", 0.8311, 0.1638, 0.5971], ["N", 0.1627, 0.6613, 0.5854], ["N", 0.3301, 0.9961, 0.5844], ["N", 0.1649, 0.165, 0.5844], ["N", 0.3291, 0.4967, 0.5847], ["N", 0.4938, 0.8273, 0.5856], ["N", 0.4982, 0.3325, 0.585], ["N", 0.6648, 0.6647, 0.5847], ["N", 0.8329, 0.9962, 0.5851], ["N", 0.6651, 0.1654, 0.5839], ["N", 0.8307, 0.4974, 0.5853], ["N", 0.9962, 0.827, 0.5858], ["N", 0.9975, 0.3321, 0.585], ["Ga", 0.1663, 0.6659, 0.5438], ["Ga", 0.3324, 0.9991, 0.543], ["Ga", 0.1662, 0.1666, 0.5431], ["Ga", 0.3326, 0.4999, 0.5433], ["Ga", 0.4985, 0.8317, 0.5434], ["Ga", 0.4998, 0.3335, 0.5432], ["Ga", 0.667, 0.6664, 0.5431], ["Ga", 0.8339, 0.9994, 0.5433], ["Ga", 0.6668, 0.167, 0.5427], ["Ga", 0.8335, 0.5002, 0.5435], ["Ga", 0.9994, 0.8323, 0.5439], ["Ga", 0.0001, 0.3339, 0.5433], ["N", 0.0, 0.5, 0.5294], ["N", 0.1667, 0.8333, 0.5294], ["N", 0.0, 0.0, 0.5294], ["N", 0.1667, 0.3333, 0.5294], ["N", 0.3333, 0.6667, 0.5294], ["N", 0.3333, 0.1667, 0.5294], ["N", 0.5, 0.5, 0.5294], ["N", 0.6667, 0.8333, 0.5294], ["N", 0.5, 0.0, 0.5294], ["N", 0.6667, 0.3333, 0.5294], ["N", 0.8333, 0.6667, 0.5294], ["N", 0.8333, 0.1667, 0.5294], ["Ga", 0.0, 0.5, 0.4877], ["Ga", 0.1667, 0.8333, 0.4877], ["Ga", 0.0, 0.0, 0.4877], ["Ga", 0.1667, 0.3333, 0.4877], ["Ga", 0.3333, 0.6667, 0.4877], ["Ga", 0.3333, 0.1667, 0.4877], ["Ga", 0.5, 0.5, 0.4877], ["Ga", 0.6667, 0.8333, 0.4877], ["Ga", 0.5, 0.0, 0.4877], ["Ga", 0.6667, 0.3333, 0.4877], ["Ga", 0.8333, 0.6667, 0.4877], ["Ga", 0.8333, 0.1667, 0.4877], ["N", 0.1667, 0.6667, 0.474], ["N", 0.3333, 1.0, 0.474], ["N", 0.1667, 0.1667, 0.474], ["N", 0.3333, 0.5, 0.474], ["N", 0.5, 0.8333, 0.474], ["N", 0.5, 0.3333, 0.474], ["N", 0.6667, 0.6667, 0.474], ["N", 0.8333, 1.0, 0.474], ["N", 0.6667, 0.1667, 0.474], ["N", 0.8333, 0.5, 0.474], ["N", 0.0, 0.8333, 0.474], ["N", 1.0, 0.3333, 0.474], ["Ga", 0.1667, 0.6667, 0.4323], ["Ga", 0.3333, 1.0, 0.4323], ["Ga", 0.1667, 0.1667, 0.4323], ["Ga", 0.3333, 0.5, 0.4323], ["Ga", 0.5, 0.8333, 0.4323], ["Ga", 0.5, 0.3333, 0.4323], ["Ga", 0.6667, 0.6667, 0.4323], ["Ga", 0.8333, 1.0, 0.4323], ["Ga", 0.6667, 0.1667, 0.4323], ["Ga", 0.8333, 0.5, 0.4323], ["Ga", 0.0, 0.8333, 0.4323], ["Ga", 1.0, 0.3333, 0.4323], ["N", 0.0, 0.5, 0.4186], ["N", 0.1667, 0.8333, 0.4186], ["N", 0.0, 0.0, 0.4186], ["N", 0.1667, 0.3333, 0.4186], ["N", 0.3333, 0.6667, 0.4186], ["N", 0.3333, 0.1667, 0.4186], ["N", 0.5, 0.5, 0.4186], ["N", 0.6667, 0.8333, 0.4186], ["N", 0.5, 0.0, 0.4186], ["N", 0.6667, 0.3333, 0.4186], ["N", 0.8333, 0.6667, 0.4186], ["N", 0.8333, 0.1667, 0.4186], ["Ga", 0.0, 0.5, 0.3769], ["Ga", 0.1667, 0.8333, 0.3769], ["Ga", 0.0, 0.0, 0.3769], ["Ga", 0.1667, 0.3333, 0.3769], ["Ga", 0.3333, 0.6667, 0.3769], ["Ga", 0.3333, 0.1667, 0.3769], ["Ga", 0.5, 0.5, 0.3769], ["Ga", 0.6667, 0.8333, 0.3769], ["Ga", 0.5, 0.0, 0.3769], ["Ga", 0.6667, 0.3333, 0.3769], ["Ga", 0.8333, 0.6667, 0.3769], ["Ga", 0.8333, 0.1667, 0.3769], ["N", 0.1667, 0.6667, 0.3632], ["N", 0.3333, 1.0, 0.3632], ["N", 0.1667, 0.1667, 0.3632], ["N", 0.3333, 0.5, 0.3632], ["N", 0.5, 0.8333, 0.3632], ["N", 0.5, 0.3333, 0.3632], ["N", 0.6667, 0.6667, 0.3632], ["N", 0.8333, 1.0, 0.3632], ["N", 0.6667, 0.1667, 0.3632], ["N", 0.8333, 0.5, 0.3632], ["N", 0.0, 0.8333, 0.3632], ["N", 1.0, 0.3333, 0.3632], ["H", 0.3333, 1.0, 0.3415], ["H", 0.1667, 0.1667, 0.3415], ["H", 0.3333, 0.5, 0.3415], ["H", 0.5, 0.8333, 0.3415], ["H", 0.6667, 0.6667, 0.3415], ["H", 0.6667, 0.1667, 0.3415], ["H", 0.8333, 0.5, 0.3415], ["H", 0.0, 0.8333, 0.3415], ["H", 1.0, 0.3333, 0.3415], ["Ga", 0.0042, 0.5043, 0.0009], ["Ga", 0.1733, 0.8387, 0.9992], ["Ga", 0.001, 0.0047, 0.9987], ["Ga", 0.1711, 0.3362, 0.9995], ["Ga", 0.3355, 0.6689, 0.0004], ["Ga", 0.3342, 0.1666, 0.0005], ["Ga", 0.503, 0.5057, 0.0008], ["Ga", 0.6725, 0.8383, 0.9998], ["Ga", 0.5046, 0.0056, 0.9993], ["Ga", 0.6701, 0.3359, 0.0011], ["Ga", 0.8353, 0.6678, 1.0], ["Ga", 0.8341, 0.1694, 0.9999], ["N", 0.1707, 0.6718, 0.0139], ["N", 0.3366, 0.0032, 0.014], ["N", 0.1689, 0.1684, 0.0135], ["N", 0.3364, 0.5034, 0.0141], ["N", 0.5038, 0.8367, 0.0125], ["N", 0.5007, 0.3363, 0.0132], ["N", 0.6698, 0.6704, 0.0138], ["N", 0.8362, 0.0034, 0.0141], ["N", 0.6691, 0.1702, 0.0142], ["N", 0.8368, 0.5029, 0.0143], ["N", 0.0039, 0.8373, 0.0119], ["N", 0.004, 0.3364, 0.0129], ["Ga", 0.1673, 0.6677, 0.0554], ["Ga", 0.3338, 0.0003, 0.0553], ["Ga", 0.1667, 0.1667, 0.0551], ["Ga", 0.3335, 0.5003, 0.0554], ["Ga", 0.5008, 0.8341, 0.0548], ["Ga", 0.4998, 0.3336, 0.0552], ["Ga", 0.6672, 0.6674, 0.0554], ["Ga", 0.8339, 0.0005, 0.0552], ["Ga", 0.6669, 0.1668, 0.0554], ["Ga", 0.8339, 0.5005, 0.0556], ["Ga", 0.0009, 0.8343, 0.0545], ["Ga", 0.0005, 0.3335, 0.0549], ["N", 0.0, 0.5, 0.0691], ["N", 0.1667, 0.8333, 0.0691], ["N", 0.0, 0.0, 0.0691], ["N", 0.1667, 0.3333, 0.0691], ["N", 0.3333, 0.6667, 0.0691], ["N", 0.3333, 0.1667, 0.0691], ["N", 0.5, 0.5, 0.0691], ["N", 0.6667, 0.8333, 0.0691], ["N", 0.5, 0.0, 0.0691], ["N", 0.6667, 0.3333, 0.0691], ["N", 0.8333, 0.6667, 0.0691], ["N", 0.8333, 0.1667, 0.0691], ["Ga", 0.0, 0.5, 0.1108], ["Ga", 0.1667, 0.8333, 0.1108], ["Ga", 0.0, 0.0, 0.1108], ["Ga", 0.1667, 0.3333, 0.1108], ["Ga", 0.3333, 0.6667, 0.1108], ["Ga", 0.3333, 0.1667, 0.1108], ["Ga", 0.5, 0.5, 0.1108], ["Ga", 0.6667, 0.8333, 0.1108], ["Ga", 0.5, 0.0, 0.1108], ["Ga", 0.6667, 0.3333, 0.1108], ["Ga", 0.8333, 0.6667, 0.1108], ["Ga", 0.8333, 0.1667, 0.1108], ["N", 0.1667, 0.6667, 0.1245], ["N", 0.3333, 1.0, 0.1245], ["N", 0.1667, 0.1667, 0.1245], ["N", 0.3333, 0.5, 0.1245], ["N", 0.5, 0.8333, 0.1245], ["N", 0.5, 0.3333, 0.1245], ["N", 0.6667, 0.6667, 0.1245], ["N", 0.8333, 1.0, 0.1245], ["N", 0.6667, 0.1667, 0.1245], ["N", 0.8333, 0.5, 0.1245], ["N", 0.0, 0.8333, 0.1245], ["N", 1.0, 0.3333, 0.1245], ["Ga", 0.1667, 0.6667, 0.1662], ["Ga", 0.3333, 1.0, 0.1662], ["Ga", 0.1667, 0.1667, 0.1662], ["Ga", 0.3333, 0.5, 0.1662], ["Ga", 0.5, 0.8333, 0.1662], ["Ga", 0.5, 0.3333, 0.1662], ["Ga", 0.6667, 0.6667, 0.1662], ["Ga", 0.8333, 1.0, 0.1662], ["Ga", 0.6667, 0.1667, 0.1662], ["Ga", 0.8333, 0.5, 0.1662], ["Ga", 0.0, 0.8333, 0.1662], ["Ga", 1.0, 0.3333, 0.1662], ["N", 0.0, 0.5, 0.1799], ["N", 0.1667, 0.8333, 0.1799], ["N", 0.0, 0.0, 0.1799], ["N", 0.1667, 0.3333, 0.1799], ["N", 0.3333, 0.6667, 0.1799], ["N", 0.3333, 0.1667, 0.1799], ["N", 0.5, 0.5, 0.1799], ["N", 0.6667, 0.8333, 0.1799], ["N", 0.5, 0.0, 0.1799], ["N", 0.6667, 0.3333, 0.1799], ["N", 0.8333, 0.6667, 0.1799], ["N", 0.8333, 0.1667, 0.1799], ["Ga", 0.0, 0.5, 0.2216], ["Ga", 0.1667, 0.8333, 0.2216], ["Ga", 0.0, 0.0, 0.2216], ["Ga", 0.1667, 0.3333, 0.2216], ["Ga", 0.3333, 0.6667, 0.2216], ["Ga", 0.3333, 0.1667, 0.2216], ["Ga", 0.5, 0.5, 0.2216], ["Ga", 0.6667, 0.8333, 0.2216], ["Ga", 0.5, 0.0, 0.2216], ["Ga", 0.6667, 0.3333, 0.2216], ["Ga", 0.8333, 0.6667, 0.2216], ["Ga", 0.8333, 0.1667, 0.2216], ["N", 0.1667, 0.6667, 0.2353], ["N", 0.3333, 1.0, 0.2353], ["N", 0.1667, 0.1667, 0.2353], ["N", 0.3333, 0.5, 0.2353], ["N", 0.5, 0.8333, 0.2353], ["N", 0.5, 0.3333, 0.2353], ["N", 0.6667, 0.6667, 0.2353], ["N", 0.8333, 1.0, 0.2353], ["N", 0.6667, 0.1667, 0.2353], ["N", 0.8333, 0.5, 0.2353], ["N", 0.0, 0.8333, 0.2353], ["N", 1.0, 0.3333, 0.2353], ["H", 0.3333, 1.0, 0.257], ["H", 0.1667, 0.1667, 0.257], ["H", 0.3333, 0.5, 0.257], ["H", 0.5, 0.8333, 0.257], ["H", 0.6667, 0.6667, 0.257], ["H", 0.6667, 0.1667, 0.257], ["H", 0.8333, 0.5, 0.257], ["H", 0.0, 0.8333, 0.257], ["H", 1.0, 0.3333, 0.257], ["O", 0.8388, 0.3723, 0.9036], ["O", 0.7871, 0.6274, 0.6389], ["Hf", 0.4027, 0.1329, 0.7656], ["O", 0.3421, 0.8306, 0.9121], ["O", 0.3216, 0.0444, 0.6865], ["Sc", 0.8976, 0.2042, 0.7703], ["Hf", 0.9028, 0.5069, 0.7728], ["O", 0.0029, 0.0337, 0.9598], ["O", 0.5253, 0.021, 0.636], ["O", 0.4863, 0.5777, 0.6903], ["Hf", 0.0261, 0.843, 0.8949], ["O", 0.8283, 0.156, 0.6363], ["O", 0.6164, 0.0156, 0.8024], ["O", 0.6782, 0.9768, 0.9067], ["Hf", 0.803, 0.4731, 0.6667], ["Sc", 0.8398, 0.9667, 0.8387], ["Hf", 0.1234, 0.4461, 0.7343], ["Hf", 0.7181, 0.2022, 0.7138], ["O", 0.8175, 0.1542, 0.9616], ["O", 0.3402, 0.1532, 0.6364], ["O", 0.9784, 0.4896, 0.6402], ["O", 0.5039, 0.1995, 0.9113], ["O", 0.6679, 0.4978, 0.9154], ["O", 0.644, 0.8101, 0.8556], ["O", 0.1554, 0.4632, 0.6899], ["O", 0.514, 0.667, 0.9126], ["Hf", 0.1697, 0.0899, 0.668], ["O", 0.7548, 0.051, 0.7416], ["Sc", 0.6605, 0.3567, 0.8832], ["O", 0.4884, 0.5234, 0.6368], ["O", 0.5107, 0.2316, 0.7996], ["O", 0.8122, 0.5429, 0.8524], ["Sc", 0.9786, 0.2813, 0.6652], ["O", 0.0804, 0.477, 0.8545], ["Hf", 0.1511, 0.6637, 0.6625], ["O", 0.9797, 0.6505, 0.6848], ["O", 0.8481, 0.8293, 0.8099], ["O", 0.6687, 0.3553, 0.9621], ["O", 0.0375, 0.0017, 0.6372], ["O", 0.2044, 0.343, 0.961], ["O", 0.0583, 0.1712, 0.6842], ["Hf", 0.6543, 0.3956, 0.8227], ["O", 0.0367, 0.6923, 0.799], ["Sc", 0.842, 0.4996, 0.9384], ["Hf", 0.6541, 0.6728, 0.6627], ["Hf", 0.8316, 0.0293, 0.9357], ["O", 0.5076, 0.5169, 0.96], ["O", 0.3244, 0.9669, 0.7988], ["O", 0.4971, 0.0201, 0.9611], ["O", 0.4164, 0.8873, 0.855], ["Sc", 0.4938, 0.054, 0.8276], ["O", 0.7802, 0.8337, 0.6901], ["O", 0.3879, 0.7981, 0.7552], ["Sc", 0.777, 0.7366, 0.773], ["Sc", 0.9587, 0.3211, 0.8256], ["O", 0.3647, 0.633, 0.8657], ["O", 0.5533, 0.032, 0.6899], ["O", 0.1783, 0.8132, 0.6378], ["O", 0.5505, 0.4324, 0.8549], ["Hf", 0.5034, 0.3376, 0.939], ["O", 0.2798, 0.7552, 0.695], ["O", 0.009, 0.674, 0.9153], ["O", 0.701, 0.8412, 0.9604], ["O", 0.4287, 0.2885, 0.7425], ["Hf", 0.5877, 0.9373, 0.7654], ["Sc", 0.1628, 0.1697, 0.9348], ["Hf", 0.2343, 0.6866, 0.8477], ["Hf", 0.9284, 0.7179, 0.8323], ["O", 0.8832, 0.879, 0.7428], ["O", 0.1691, 0.5064, 0.9134], ["O", 0.8657, 0.3562, 0.6889], ["O", 0.207, 0.8467, 0.9597], ["O", 0.0374, 0.4008, 0.7811], ["O", 0.5975, 0.7583, 0.7708], ["O", 0.6562, 0.8278, 0.6378], ["Hf", 0.492, 0.1536, 0.6596], ["O", 0.816, 0.328, 0.7478], ["O", 0.8148, 0.6496, 0.961], ["O", 0.4524, 0.5421, 0.8109], ["O", 0.1832, 0.0065, 0.9125], ["O", 0.2821, 0.6848, 0.8057], ["O", 0.607, 0.2939, 0.6931], ["Hf", 0.2155, 0.7897, 0.7756], ["O", 0.9518, 0.8844, 0.8586], ["O", 0.5298, 0.0814, 0.7442], ["O", 0.3383, 0.3045, 0.6806], ["O", 0.3392, 0.165, 0.9596], ["Hf", 0.6922, 0.6893, 0.9346], ["O", 0.3431, 0.3438, 0.9166], ["Hf", 0.333, 0.5058, 0.9338], ["O", 0.2942, 0.624, 0.64], ["Hf", 0.3688, 0.0079, 0.9327], ["O", 0.9118, 0.1281, 0.8072], ["O", 0.0955, 0.6078, 0.7491], ["O", 0.7601, 0.5628, 0.796], ["Hf", 0.9207, 0.0344, 0.7131], ["O", 0.6226, 0.2306, 0.8501], ["O", 0.3136, 0.6438, 0.9611], ["Hf", 0.8965, 0.7466, 0.7097], ["Sc", 0.6757, 0.9973, 0.658], ["O", 0.049, 0.9467, 0.6994], ["O", 0.91, 0.199, 0.8603], ["O", 0.0054, 0.1877, 0.9139], ["Hf", 0.9925, 0.3419, 0.891], ["O", 0.1017, 0.7624, 0.8585], ["O", 0.1564, 0.3277, 0.6379], ["O", 0.0091, 0.5307, 0.9618], ["O", 0.8213, 0.3699, 0.8078], ["Hf", 0.3657, 0.9328, 0.7125], ["Hf", 0.3165, 0.4684, 0.664], ["Hf", 0.1721, 0.6751, 0.9364], ["O", 0.3038, 0.4947, 0.7489], ["Hf", 0.5171, 0.8298, 0.8867], ["O", 0.8532, 0.6297, 0.7457], ["Hf", 0.3951, 0.6203, 0.7811], ["Sc", 0.512, 0.5912, 0.8506], ["O", 0.247, 0.9417, 0.7457], ["Sc", 0.4977, 0.3995, 0.7073], ["O", 0.8564, 0.8371, 0.9138], ["O", 0.8097, 0.1077, 0.6902], ["O", 0.6571, 0.3248, 0.6381], ["O", 0.0222, 0.2315, 0.7367], ["O", 0.7143, 0.5637, 0.6921]]}, "definitions": "The barrier for holes is the channel's valence edge less the insulator's, and that for electrons is the insulator's conduction edge less the channel's. By our own rule, the glass's valence edge passes over one filled level for every 20 anions, which in oxides usually puts it 0.2 to 0.7 eV under the highest, and with nitrogen can put it further. Its conduction edge passes over up to as many empty levels that are spread over fewer than ten atoms.", "run_times": ["r²SCAN and HSE06 on the channel's crystal (4 atoms): 11 s on 16 vCPUs (Intel Xeon).", "melt, quench and vibrations of the glass with PET-MAD, 6 runs (97 atoms): 1,925 to 2,149 s each on 4 vCPUs (AMD EPYC).", "r²SCAN relaxation of the glass in the DFT code, 6 runs (97 atoms): 108 to 354 s each on 16 vCPUs (AMD EPYC, Intel Xeon).", "levels of the glass in the DFT code, once with HSE06 and twice with dielectric-dependent PBE0, 6 runs (97 atoms): 325 to 1,279 s each on 16 vCPUs (AMD EPYC, Intel Xeon).", "melt and quench of the insulator on the channel with PET-MAD, 10 runs (291 atoms): 1,119 to 1,877 s each on 16 vCPUs (AMD EPYC).", "r²SCAN relaxation of the stack in the DFT code, 10 runs (381 atoms): 433 to 1,023 s each on 16 vCPUs (AMD EPYC, Intel Xeon)."]}